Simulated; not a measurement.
{"formula": "V(PO4)F", "space_group": "P-1", "property": "band gap", "method": {"name": "HSE06, without phonons or spin–orbit coupling", "program": "dft", "known_error": "In our tests on seven magnetic oxides of Ti or V, HSE06's gap was 0.9 to 2.2 eV wider than the measured one."}, "notes": ["Excitations within a partly filled d shell can absorb light far below this gap.", "The remaining notes are on the crystal's structure and ground state.", "r²SCAN+U can choose the wrong magnetic order, or give one to a crystal that really has none.", "A U can give moments to a compound with one d electron that really has none, as it does the metal SrVO₃, and VO₂, whose ions really pair."], "structure": {"cell": {"a": 5.107, "b": 5.133, "c": 7.234, "alpha": 108.01, "beta": 109.4, "gamma": 94.69}, "sites": [["V", "1a", 0, 0, 0], ["V", "1h", 0.5, 0.5, 0.5], ["P", "2i", 0.1221, 0.4253, 0.7613], ["O", "2i", 0.1614, 0.2696, 0.9123], ["O", "2i", 0.1745, 0.6616, 0.4092], ["O", "2i", 0.1874, 0.7447, 0.8867], ["O", "2i", 0.3436, 0.3708, 0.6592], ["F", "2i", 0.32, 0.1509, 0.2658]], "relaxed_in": "r²SCAN+U (U = 1 eV on V)", "starting_structure": "a calculated one from the Alexandria database"}, "values": {"band_gap_eV": 2.84, "gap_type": "direct", "valence_top_at": "Γ", "conduction_bottom_at": "Γ", "least_direct_gap_eV": 2.84, "sizes_of_the_largest_moments_within_atomic_spheres_μB": {"V": 0.81}}, "ground_state": {"method": "r²SCAN+U", "program": "dft", "energy_above_hull_meV_per_atom": 6, "band_gap_eV": 1.26, "magnetic_order": "ferromagnetic"}, "notes_on_the_results": {"notes": ["Both edges belong to the majority spin.", "The remaining notes are on the crystal's structure and ground state.", "The crystal lies 6 meV per atom above another structure of this formula, one from the Materials Project in space group C2/c."]}, "run_times": {"this_property": ["HSE06 single point with band energies (14 atoms, 48 k-points, bands at 6 k-points, spin-polarised): 46 s on 16 vCPUs (AMD EPYC)."]}}